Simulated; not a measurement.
{"formula": "TlNpGeSe3", "space_group": "P2_1/m", "property": "Bader charges", "method": {"name": "r²SCAN+rVV10, with Bader's analysis of the density", "program": "our DFT code", "known_error": "In our tests on over 100 crystals, our DFT code's and VASP's mean charges of an element differed by 0.01 e in the median, and by about 0.3 e at most, in perchlorates, where our DFT code's match a calculation with all the electrons."}, "notes": ["Sites are numbered by element in the order of the structure's list, and are given only where an element's atoms differ by 0.05 e or more.", "A Bader charge is not an oxidation state: in a salt it's usually smaller, and in an alloy it also counts how the atoms share the space.", "Our own script averages the atoms' charges, and gives any maximum of the density on a bond between two like atoms of a non-metal or metalloid to those atoms.", "The values leave out spin–orbit coupling.", "The remaining notes are on the crystal's structure and ground state.", "A partly filled 5f shell has several states in r²SCAN, and a calculation can end in one that is up to 0.1 eV per atom above the lowest, with another gap and another ranking of the magnetic orders.", "The ground state's moments on neptunium are the spins alone, without the orbital moments that spin–orbit coupling brings. The real moments on neptunium, and their order, may be quite different, or they may vanish.", "r²SCAN puts the filled 5f levels of neptunium too high and the empty ones too low, so the real gap may be much wider than r²SCAN's.", "With spin–orbit coupling a gap in r²SCAN+rVV10 is usually too narrow, so it needn't be nearer the real one than the gap without.", "r²SCAN+rVV10 can choose the wrong magnetic order, or give one to a crystal that really has none."], "caution": "The crystal's structure or ground state is in some doubt; see the notes after the results.", "values": {"mean_charges_e": {"Tl": 0.59, "Np": 1.75, "Ge": 0.57, "Se": -0.97}, "charges_of_unlike_sites_e": {"Se1": -0.79, "Se2": -0.98, "Se3": -1.14}, "mean_basin_volumes_Å3": {"Tl": 31.6, "Np": 21.8, "Ge": 19.5, "Se": 33.9}}, "structure": {"cell": {"a": 9.371, "b": 4.028, "c": 9.461, "beta": 102.03}, "sites": [["Tl", "2e", 0.1897, 0.25, 0.1738], ["Np", "2e", 0.1743, 0.25, 0.6391], ["Ge", "2e", 0.5376, 0.25, 0.118], ["Se", "2e", 0.49, 0.25, 0.7111], ["Se", "2e", 0.8067, 0.25, 0.1314], ["Se", "2e", 0.8545, 0.25, 0.585]], "relaxed_in": "r²SCAN+rVV10", "starting_structure": "a calculated one from the Alexandria database"}, "ground_state": {"method": "r²SCAN+rVV10", "program": "our DFT code", "energy_above_hull_meV_per_atom": 67, "magnetic_order": "ferromagnetic", "kind_of_order_is_decided_in_this_method": false}, "notes_on_the_results": {"notes": ["The remaining notes are on the crystal's structure and ground state.", "The magnetic order is undecided, since an order that lay near or below parallel spins in rougher runs has no final run on this structure.", "A distortion to a lower symmetry shifts atoms by up to 0.02 Å, which is averaged out in the structure that is given."]}, "run_times": {"this_property": ["Our DFT code, r²SCAN+rVV10 single point with Bader charges (24 atoms, 64 k-points, spin-polarised): 13 min on 16 vCPUs (Intel Xeon)."]}}